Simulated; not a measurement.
{"formula": "C2H10As2N2O4", "space_group": "C2/c", "property": "electric field gradients and quadrupole couplings", "method": {"name": "r²SCAN+rVV10", "program": "dft", "known_error": "In our tests on 74 crystals, 83 quadrupole couplings of various elements lay typically 10% from the measured ones, and within 25% four times in five, though small ones can be far off."}, "notes": ["The gradients are for atoms at rest. Vzz is the tensor's principal value of largest size. A coupling is the size of eQVzz/h, for the isotope's tabulated quadrupole moment Q (Stone, IAEA, INDC(NDS)-0833, 2021). A site's number counts its element's sites in the structure's order.", "Our tests had no ²H, and no ¹⁴N in a molecule. Where water or a CH₃, NH₃ or NH₄ group turns, a measured coupling is an average, and can be far smaller.", "The remaining notes are on the crystal's structure and ground state.", "The gap in r²SCAN+rVV10 is typically 20 to 30% too narrow, by our tests."], "values": {"sites": {"C": {"Vzz_1e21_V_per_m2": 3.07, "asymmetry": 0.34}, "H1": {"Vzz_1e21_V_per_m2": 2.65, "asymmetry": 0.07, "isotope": "2H", "quadrupole_coupling_size_MHz": 0.183, "highest_NQR_line_MHz": 0.14}, "H2": {"Vzz_1e21_V_per_m2": 2.66, "asymmetry": 0.06, "isotope": "2H", "quadrupole_coupling_size_MHz": 0.184, "highest_NQR_line_MHz": 0.141}, "H3": {"Vzz_1e21_V_per_m2": 1.89, "asymmetry": 0.07, "isotope": "2H", "quadrupole_coupling_size_MHz": 0.13, "highest_NQR_line_MHz": 0.1}, "H4": {"Vzz_1e21_V_per_m2": 1.94, "asymmetry": 0.07, "isotope": "2H", "quadrupole_coupling_size_MHz": 0.134, "highest_NQR_line_MHz": 0.103}, "H5": {"Vzz_1e21_V_per_m2": 2.49, "asymmetry": 0.01, "isotope": "2H", "quadrupole_coupling_size_MHz": 0.172, "highest_NQR_line_MHz": 0.13}, "As": {"Vzz_1e21_V_per_m2": -30.0, "asymmetry": 0.39, "Vzz_axis": "at 43° to its shortest bond (to O)", "isotope": "75As", "quadrupole_coupling_size_MHz": 225, "highest_NQR_line_MHz": 116}, "O1": {"Vzz_1e21_V_per_m2": 8.99, "asymmetry": 0.27, "isotope": "17O", "quadrupole_coupling_size_MHz": 5.57, "highest_NQR_line_MHz": 1.65}, "O2": {"Vzz_1e21_V_per_m2": 11.3, "asymmetry": 0.75, "isotope": "17O", "quadrupole_coupling_size_MHz": 7.02, "highest_NQR_line_MHz": 1.94}, "N": {"Vzz_1e21_V_per_m2": 3.4, "asymmetry": 0.3, "isotope": "14N", "quadrupole_coupling_size_MHz": 1.68, "highest_NQR_line_MHz": 1.39}}}, "structure": {"cell": {"a": 17.807, "b": 4.656, "c": 12.819, "beta": 133.5}, "sites": [["C", "8f", 0.0412, 0.0017, 0.2473], ["H", "8f", 0.034, 0.1871, 0.6904], ["H", "8f", 0.0343, 0.193, 0.1918], ["H", "8f", 0.1514, 0.1834, 0.451], ["H", "8f", 0.1517, 0.1881, 0.9489], ["H", "8f", 0.2048, 0.0024, 0.401], ["As", "8f", 0.1661, 0.4746, 0.1547], ["O", "8f", 0.1612, 0.4979, 0.5163], ["O", "8f", 0.2008, 0.0973, 0.1981], ["N", "8f", 0.1438, -0.0003, 0.3956]], "relaxed_in": "r²SCAN+rVV10", "starting_structure": "a measured one from the Crystallography Open Database"}, "ground_state": {"method": "r²SCAN+rVV10", "program": "dft", "energy_above_hull_meV_per_atom": 93, "magnetic_order": "none"}, "notes_on_the_results": {"notes": ["By Löwdin's projections, As's p orbital along the axis of Vzz holds 1.02 electrons, and the two across it 0.60 each on average. These counts move charge from anions to cations, so they compare only between sites with like neighbours, and to about 0.03 electron. In our tests such counts followed large changes of a gradient, but not always those of about 10%."]}, "run_times": {"this_property": ["r²SCAN+rVV10 single point with electric field gradients (40 atoms, 120 k-points): 12 s on 16 vCPUs (AMD EPYC).", "r²SCAN+rVV10 single point (40 atoms, 120 k-points): 20 s on 16 vCPUs (AMD EPYC).", "Together these used 8.5 vCPU-minutes."]}}